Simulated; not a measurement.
{"formula": "Li4InRh3O8", "space_group": "R-3m", "property": "relaxed structure and formation energy", "method": {"name": "r²SCAN", "program": "dft", "known_error": "On oxides and halides in our tests, it missed measured formation enthalpies by 0.07 eV per atom and volumes by 1% on average. Its competing phases and elements may have used any of our builds. Put on one zero, their energies agreed within 0.13 meV per atom in nine of ten, but about one magnetic run in fifty ended in another state."}, "notes": ["A learned potential took the relaxation's first steps, and DFT finished it. No distortion of lower symmetry was looked for, except any that an order of spins or orbitals brings, so the crystal may be unstable against one.", "The hull is built from a list of measured and predicted phases of these elements, in the same method. Most of those were relaxed by a learned potential and then loosely by DFT, which in a few left the potential's cell as it was.", "In our tests the cohesive energies of 22 transition metals missed by 0.4 eV per atom on average, and a compound carries its elements' errors in proportion.", "A label such as Li1 counts that element's sites, in the structure's order.", "The formation energy is relative to bcc Li, tetragonal In, fcc Rh and O₂ molecules.", "Our list of phases has no other structure of this formula, so none was compared.", "The gap of an oxide of Zn, Cd, In or tetravalent Sn in r²SCAN is often half the real one."], "caution": "Some of these results are doubtful; see the notes after them.", "values": {"formation_energy_eV_per_atom": -1.541, "energy_above_hull_meV_per_atom": 15, "cohesive_energy_eV_per_atom": 4.53, "band_gap_eV": 1.78, "density_g_per_cm3": 6.17, "volume_Å3_per_atom": 9.74, "magnetic_order": "none", "dimensions_of_bonding": 3, "is_polar": false, "nearest_neighbours_Å": {"Rh–O": 2.07, "Li–O": 2.12, "In–O": 2.16}, "neighbours": {"Li1": "6 O at 2.12 Å [LiO₆ octahedron]", "Li2": "6 O (4 at 2.20 and 2 at 2.21 Å) [LiO₆ octahedron]", "In": "6 O at 2.16 Å [InO₆ octahedron, angles 85 to 95°]", "Rh": "6 O (2 at 2.07 and 4 at 2.08 Å) [RhO₆ octahedron, angles 85 to 95°]", "O1": "3 Rh at 2.07 Å and 3 Li at 2.21 Å", "O2": "2 Rh at 2.08 Å, 3 Li (1 at 2.12 and 2 at 2.20 Å) and 1 In at 2.16 Å"}, "shortest_distances_of_other_pairs_Å": {"Li–In": 2.98, "Li–Rh": 2.98, "Li–Li": 3.06, "In–Rh": 3.06, "Rh–Rh": 3.06}, "lowest_mixture_of_other_formulas": [{"formula": "LiRhO2", "space_group": "R-3m", "share_of_atoms": 0.75, "formation_energy_eV_per_atom": -1.425, "structure_is_from": "the Materials Project"}, {"formula": "LiInO2", "space_group": "I4_1/amd", "share_of_atoms": 0.25, "formation_energy_eV_per_atom": -1.95, "structure_is_from": "the Materials Project"}], "energy_above_that_mixture_meV_per_atom": 15}, "structure": {"cell": {"a": 6.12, "c": 14.411}, "sites": [["Li", "3a", 0, 0, 0], ["Li", "9e", 0.5, 0, 0], ["In", "3b", 0, 0, 0.5], ["Rh", "9d", 0.5, 0, 0.5], ["O", "6c", 0, 0, 0.2411], ["O", "18h", 0.1606, 0.8394, 0.0875]], "relaxed_in": "r²SCAN", "before_relaxation": {"source": "a calculated one from the Alexandria database", "space_group": "R-3m", "cell": {"a": 6.22, "c": 14.569}, "sites": [["Li", "3a", 0, 0, 0], ["Li", "9e", 0.5, 0, 0], ["In", "3b", 0, 0, 0.5], ["Rh", "9d", 0.5, 0, 0.5], ["O", "6c", 0, 0, 0.2404], ["O", "18h", 0.1605, 0.8395, 0.0877]]}}, "notes_on_the_results": {"notes": ["Through its 6 O, Li1 shares edges with 6 Li and 6 Rh, and corners with 6 In. Through its 6 O, Li2 shares edges with 6 Li, 2 In and 4 Rh, and corners with 6 Rh. Through its 6 O, In shares edges with 6 Li and 6 Rh, and corners with 6 Li. Through its 6 O, Rh shares edges with 6 Li, 2 In and 4 Rh, and corners with 6 Li.", "No moments survive from a start with parallel spins.", "Whether the band gap is direct is left open, since the calculated cell is nearly 4 copies of a smaller one, whose bands it folds together."]}, "run_times": {"relaxation_and_ground_state": ["The learned potential PET-MAD, first guess at the structure, which DFT may not use (16 atoms): 13 s on 4 vCPUs (Intel Xeon).", "r²SCAN single point, 2 runs (16 atoms): 13 s (4×4×4 k-mesh, spin-polarised) and 14 s (7×7×7 k-mesh) on 4 vCPUs (Intel Xeon).", "r²SCAN relaxation (16 atoms, 4×4×4 k-mesh, 6 steps): 13 s on 4 vCPUs (Intel Xeon).", "r²SCAN single point with band energies, 3 runs (16 atoms, 4×4×4 k-mesh): from 9 s (bands at 15 k-points) to 22 s (bands at 61 k-points) on 4 vCPUs (Intel Xeon), summing to 41 s.", "Together these used 6.3 vCPU-minutes."]}}